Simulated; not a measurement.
{"formula": "Zr3NiO", "space_group": "Cmcm", "property": "electric field gradients and quadrupole couplings", "method": {"name": "r²SCAN", "program": "our DFT code", "known_error": "In our tests on 74 crystals, 83 quadrupole couplings of various elements lay typically 10% from the measured ones, and within 25% four times in five, though small ones can be far off."}, "notes": ["The gradients are for atoms at rest. Vzz is the tensor's principal value of largest size. A coupling is the size of eQVzz/h, for the isotope's tabulated quadrupole moment Q (Stone, IAEA, INDC(NDS)-0833, 2021). A site's number counts its element's sites in the structure's order.", "The gradient at Ni is less sure than the known error says. In our repeats of gradients over 0.3 × 10²¹ V/m² that passed our other checks, our DFT code's and VASP's sizes differed by over a quarter at 17 of 48 sites of Ni and 12 of 44 of Ir, against 4% of all others."], "caution": "Some of these results are doubtful; see the notes after them.", "values": {"sites": {"Zr1": {"Vzz_1e21_V_per_m2": 3.72, "asymmetry": 0.98, "isotope": "91Zr", "quadrupole_coupling_size_MHz": 15.8, "highest_NQR_line_MHz": 4.2}, "Zr2": {"Vzz_1e21_V_per_m2": -1.27, "asymmetry": 0.64, "isotope": "91Zr", "quadrupole_coupling_size_MHz": 5.39, "highest_NQR_line_MHz": 1.51}, "Ni": {"Vzz_1e21_V_per_m2": -5.29, "asymmetry": 0.77, "isotope": "61Ni", "quadrupole_coupling_size_MHz": 20.7, "highest_NQR_line_MHz": 11.3}, "O": {"Vzz_1e21_V_per_m2": -1.05, "asymmetry": 0.27, "Vzz_axis": "at 47° to its shortest bond (to Zr)", "isotope": "17O", "quadrupole_coupling_size_MHz": 0.651, "highest_NQR_line_MHz": 0.193}}}, "structure": {"cell": {"a": 3.334, "b": 10.944, "c": 8.79}, "sites": [["Zr", "4c", 0, 0.0658, 0.25], ["Zr", "8f", 0, 0.3649, 0.0595], ["Ni", "4c", 0, 0.7558, 0.25], ["O", "4a", 0, 0, 0]], "relaxed_in": "r²SCAN", "starting_structure": "a calculated one from the Materials Project"}, "ground_state": {"method": "r²SCAN", "program": "our DFT code", "energy_above_hull_meV_per_atom": 0, "magnetic_order": "none"}, "notes_on_the_results": {"notes": ["By Löwdin's projections, O's p orbital along the axis of Vzz holds 1.66 electrons, and the two across it 1.64 each on average. These counts move charge from anions to cations, so they compare only between sites with like neighbours, and to about 0.03 electron. In our tests an imbalance of under 0.2 electron followed the gradient poorly.", "At Zr1, Zr2 and Ni, a coarser mesh of k-points may change the gradient by up to a quarter, or by 0.04 × 10²¹ V/m² where it is small.", "Where the asymmetry is near 1, Vzz's sign and axis say little."]}, "run_times": {"this_property": ["Our DFT code, r²SCAN single point with electric field gradients, 2 runs (10 atoms): 16 s (2,688 k-points) and 20 s (1,176 k-points) on 16 vCPUs.", "Our DFT code, r²SCAN single point (10 atoms, 600 k-points): 99 s on 4 vCPUs (Intel Xeon).", "Together these used 16 vCPU-minutes."]}}